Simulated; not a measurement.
{"formula": "Sc3MnRh4", "space_group": "P4/mmm", "property": "magnetocrystalline anisotropy and orbital moments", "method": {"name": "r²SCAN with spin–orbit coupling, in the projected form, by second variation, summed by tetrahedra", "program": "dft", "known_error": "On 20 ferromagnetic metals in our tests, given their measured structures and orders, it had the measured easy direction for 16 and the anisotropy constant within a factor of two for 10, but another order can reverse its sign. r²SCAN has no unique form for spins that can tilt. On 60 random magnets with small cells, in the DFT code but with smearing, older PAW data and coarser k-meshes, the spin–orbit part in its multicollinear form, which we trust less, differed from the projected form's by a median of 21%, and had the other sign for 6. In the projected form, second variation came within 10% of self-consistent runs for 56 of the 58 of those that had both."}, "notes": ["The anisotropy is for 0 K, and includes the dipolar energy. We haven't tested the orbital moments against measurements.", "An element's sites are numbered as they come in the structure.", "The remaining notes are on the crystal's structure and ground state.", "r²SCAN can give a metal moments that are too large, or that the real one lacks, and can choose the wrong order."], "structure": {"cell": {"a": 3.183, "c": 12.568}, "sites": [["Sc", "1a", 0, 0, 0], ["Sc", "2g", 0, 0, 0.2589], ["Mn", "1b", 0, 0, 0.5], ["Rh", "2h", 0.5, 0.5, 0.1275], ["Rh", "2h", 0.5, 0.5, 0.3814]], "relaxed_in": "r²SCAN", "starting_structure": "a calculated one from the Alexandria database"}, "values": {"anisotropy_constant_MJ_per_m3": -0.46, "anisotropy_energy_meV_per_magnetic_atom": -0.37, "easy_plane_at_right_angles_to": "c", "direction_is_clear_of_the_k_point_error": true, "field_that_turns_it_out_of_the_plane_T": 2.7, "spin_magnetisation_T": 0.43, "orbital_moments_μB": {"spins along c": {"Mn": 0.013, "Rh1": 0.001, "Rh2": 0.02}, "spins along a": {"Mn": 0.013, "Rh1": 0.003, "Rh2": 0.017}}}, "ground_state": {"method": "r²SCAN", "program": "dft", "energy_above_hull_meV_per_atom": 26, "magnetic_order": "ferromagnetic"}, "notes_on_the_results": {"notes": ["Spin–orbit coupling is added to the collinear state by second variation. In r²SCAN the spin moments within atomic spheres are Sc2 −0.04, Mn 4.07, Rh2 0.36 μB. The magnetic atoms are taken to be those of Mn.", "The spins lie in the plane at right angles to c. Along c they cost 0.369 meV per magnetic atom more, so K = −0.46 MJ/m³, to within about 0.02 from the k-points and how they are summed.", "In meV per magnetic atom, the energy along a less that along c is made of −0.192 from spin–orbit coupling in second variation with smearing, −0.010 from removing the smearing and −0.167 from the dipolar fields between the atoms (without a sample's shape). Half the change in each element's spin–orbit energy is Sc +0.003, Mn −0.018, Rh −0.179. That splits what two elements cause together equally between them, and would add up to the first part if second order were exact.", "Orbital moments are means over a site's atoms, projected on orthogonalised (Löwdin) atomic orbitals, in second variation, and positive where parallel to the atom's spin.", "As a magnet it has no easy axis, and so no magnetic hardness.", "The dipolar part is summed over the spin density of the run without spin–orbit coupling. It leaves out each atom's field on itself, taking an atom to be all the points that lie nearest to it. With touching spheres as the atoms, it would be −0.166 meV per magnetic atom, in place of −0.167.", "In its projected form, r²SCAN sees the spin density only along the direction that is being tested, so a tilt of the spins away from that direction has no exchange field.", "The finest k-mesh has 2,304 points. The directions' energies are summed on it by tetrahedra, which have no smearing but converge more slowly with the k-mesh. The density, the spin and orbital moments and the elements' shares have a Gaussian smearing of 0.1 eV. The PAW data and the cutoff, of 528 eV, are the defaults of the DFT code.", "The remaining notes are on the crystal's structure and ground state.", "Another structure of this formula, one built by analogy with a form of Sc₃Rh₄Ga, in space group R-3m, lies 23 meV per atom below the crystal."]}, "run_times": {"this_property": ["r²SCAN single point (8 atoms, 288 k-points, spin-polarised): 38 s on 4 vCPUs (Intel Xeon).", "NumPy and SciPy, dipolar sum over the spin density: 8 s on 4 vCPUs (Intel Xeon).", "r²SCAN single point with force-theorem magnetic anisotropy, continued from the converged state (8 atoms, 288 k-points, 2,304-point k-mesh for the non-self-consistent bands, spin-polarised): 6.3 min on 4 vCPUs (Intel Xeon).", "Together these used 28 vCPU-minutes."]}}